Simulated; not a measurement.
{"formula": "KHgAuS2", "space_group": "P2/c", "property": "refractive index and optical absorption", "method": {"name": "r²SCAN+rVV10 by independent particles, moved to HSE06's gap, without excitons, local fields, phonons or spin–orbit coupling", "program": "dft", "known_error": "In our tests on 54 crystals with direct gaps over 1.2 eV, it missed the refractive index measured below the gap by 3% on average, while Abbe numbers were about a quarter too high, and absorption near the edge was often only half the measured."}, "notes": ["If p, d or f levels of Hg and Au form a band edge, spin–orbit coupling mixes them, which can brighten a weak or forbidden transition, though not one that parity forbids, and can shrink the spread between polarisations.", "The onsets share the error of HSE06's gap. In our tests on 150 semiconductors to which it gave 1 to 4 eV, HSE06 missed the measured gap by 0.3 eV on average, and was up to about 1 eV too narrow in ionic ones.", "Coordinates of k are in the reciprocal axes of the conventional cell.", "The remaining notes are on the crystal's structure and ground state.", "The gap in r²SCAN+rVV10 is typically 20 to 30% too narrow, by our tests."], "caution": "Some of these results are doubtful; see the notes after them.", "structure": {"cell": {"a": 6.721, "b": 5.405, "c": 7.324, "beta": 105.38}, "sites": [["K", "2e", 0, 0.3012, 0.25], ["Hg", "2f", 0.5, 0.9883, 0.25], ["Au", "2b", 0.5, 0.5, 0], ["S", "4g", 0.2535, 0.192, 0.9486]], "relaxed_in": "r²SCAN+rVV10", "starting_structure": "a calculated one from the Alexandria database"}, "values": {"refractive_index_at_long_wavelengths": 2.39, "electronic_permittivity": 5.71, "refractive_index_at_589_nm": 2.56, "refractive_index_at_589_nm_by_polarisation": {"along a": 2.52, "along b": 2.53, "perpendicular to the ab plane": 2.64}, "birefringence_at_long_wavelengths": 0.082, "birefringence_at_589_nm": 0.123, "abbe_number": null, "onset_of_direct_absorption_at_1_per_μm_eV": 2.93, "onset_above_band_gap_eV": 0.5, "onset_of_direct_absorption_at_10_per_μm_eV": 3.15, "direct_absorption_at_589_nm_per_μm": 0, "efficiency_of_an_ideal_solar_cell_0.5_μm_thick_by_direct_absorption_percent": 4.3}, "ground_state": {"method": "r²SCAN+rVV10", "program": "dft", "energy_above_hull_meV_per_atom": 33, "magnetic_order": "none"}, "notes_on_the_results": {"notes": ["Every transition is moved up by 0.71 eV, which makes the least direct gap 2.92 eV, as in HSE06. The band gap in HSE06 is 2.43 eV, and without phonons nothing is absorbed between the two.", "The transition across r²SCAN+rVV10's least direct gap, at a point near k = (0.44, 0.5, −0.28), is weak: its Kane energy 2|p|²/m is 0.45 eV, as a mean over polarisations. The first transition at that point whose mean Kane energy is 1 eV or more lies 0.54 eV higher.", "Some polarisation reaches 1 per μm at 2.92 eV, and at 3.06 eV all of them do, a spread of 0.14 eV. The first polarisation lies along b and the last at 34° from a, 90° apart.", "Up to 10 eV, the mean ε₂, smoothed by 0.1 eV, has peaks of 8.1 at 5.0 eV and 7.6 at 7.2 eV.", "The mean index rises by 0.1703 from 656 to 486 nm, for an Abbe number of 9.2, which doesn't count, since with phonons the crystal would absorb some of that light across its indirect gap.", "Sunlight (AM1.5G) offers 7.1 mA/cm² above the band gap of 2.43 eV, of which a film 500 nm thick on a mirror, with no reflection at its front, absorbs 2.2 by direct transitions. With only the radiative loss of a perfect absorber with that gap, a film's efficiency would be 4.3%. With so indirect a gap a real film also absorbs with a phonon's help, as silicon does, and could be far more efficient."]}, "run_times": {"this_property": ["HSE06 single point with band energies (10 atoms, 50 k-points, bands at 8 k-points): 25 s on 16 vCPUs (Intel Xeon).", "r²SCAN+rVV10 single point with independent-particle optics (10 atoms, 72 k-points, 36-point k-mesh for the optics, 107 bands, k·p interpolation between the k-points): 79 s on 4 vCPUs (Intel Xeon).", "r²SCAN+rVV10 single point with independent-particle optics (10 atoms, 72 k-points, 1 k-point for the optics, 19 empty bands): 47 s on 4 vCPUs (Intel Xeon).", "Together these used 15 vCPU-minutes."]}}